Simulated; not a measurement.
{"formula": "Ba4Re6O19", "space_group": "I23", "property": "electric field gradients and quadrupole couplings", "method": {"name": "r²SCAN", "program": "dft", "known_error": "In our tests on 74 crystals, 83 quadrupole couplings of various elements lay typically 10% from the measured ones, and within 25% four times in five, though small ones can be far off."}, "notes": ["The gradients are for atoms at rest. Vzz is the tensor's principal value of largest size. A coupling is the size of eQVzz/h, for the isotope's tabulated quadrupole moment Q (Stone, IAEA, INDC(NDS)-0833, 2021). A site's number counts its element's sites in the structure's order. The gradients are calculated with harder PAW data than usual, which can change the gradients at elements other than Re by about a tenth.", "Spin–orbit coupling is left out, which can move the gradients at and beside Re. In our tests it moved some heavy elements' by next to nothing, and Bi's in Bi₂Se₃ by over half."], "caution": "Some of these results are doubtful; see the notes after them.", "values": {"sites": {"Ba": {"Vzz_1e21_V_per_m2": 1.32, "asymmetry": 0.0, "isotope": "137Ba", "quadrupole_coupling_size_MHz": 7.54, "highest_NQR_line_MHz": 3.77}, "Re": {"Vzz_1e21_V_per_m2": 2.52, "asymmetry": 0.86, "Vzz_axis": "at 70° to its shortest bond (to O)", "isotope": "187Re", "quadrupole_coupling_size_MHz": 118, "highest_NQR_line_MHz": 32.0}, "O1": {"Vzz_1e21_V_per_m2": 0.0}, "O2": {"Vzz_1e21_V_per_m2": -6.16, "asymmetry": 0.71, "isotope": "17O", "quadrupole_coupling_size_MHz": 3.81, "highest_NQR_line_MHz": 1.06}, "O3": {"Vzz_1e21_V_per_m2": 4.75, "asymmetry": 0.37, "isotope": "17O", "quadrupole_coupling_size_MHz": 2.94, "highest_NQR_line_MHz": 0.86}}}, "structure": {"cell": {"a": 9.391}, "sites": [["Ba", "8c", 0.1543, 0.1543, 0.1543], ["Re", "12e", 0.362, 0.5, 0], ["O", "2a", 0, 0, 0], ["O", "12d", 0.3396, 0, 0], ["O", "24f", 0.0064, 0.3645, 0.7041]], "relaxed_in": "r²SCAN", "starting_structure": "a guess, made by putting other elements into another crystal's structure, and relaxing or resizing it with learned potentials"}, "ground_state": {"method": "r²SCAN", "program": "dft", "energy_above_hull_meV_per_atom": 9, "magnetic_order": "none"}, "notes_on_the_results": {"notes": ["At Re, a coarser mesh of k-points changes the gradient by 10%.", "By Löwdin's projections, Re's d orbitals hold 4.90 electrons, and dxy + dx²−y² − (dxz + dyz)/2 − dz² is −0.08, with z along the axis of Vzz. These counts move charge from anions to cations, so they compare only between sites with like neighbours, and to about 0.03 electron. A positive imbalance makes Vzz more positive, but uneven p orbitals, which aren't counted, often outweigh it.", "At Ba, O2 and O3, a coarser mesh of k-points may change the gradient by up to a quarter, or by 0.04 × 10²¹ V/m² where it is small.", "Where the asymmetry is near 1, Vzz's sign and axis say little."]}, "run_times": {"this_property": ["r²SCAN single point with electric field gradients (29 atoms, 256 k-points, 800 eV cutoff): 53 s on 16 vCPUs (Intel Xeon).", "r²SCAN single point with electric field gradients (29 atoms, 5×5×5 k-mesh, 800 eV cutoff): 2.7 min on 4 vCPUs (Intel Xeon).", "r²SCAN single point (29 atoms, 6×6×6 k-mesh): 12 s on 16 vCPUs (AMD EPYC).", "Together these used 28 vCPU-minutes."]}}